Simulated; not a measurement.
{"formula": "La3AgN", "space_group": "Cmcm", "property": "electric field gradients and quadrupole couplings", "method": {"name": "r²SCAN+rVV10", "program": "dft", "known_error": "In our tests on 74 crystals, 83 quadrupole couplings of various elements lay typically 10% from the measured ones, and within 25% four times in five, though small ones can be far off."}, "notes": ["The gradients are for atoms at rest. Vzz is the tensor's principal value of largest size. A coupling is the size of eQVzz/h, for the isotope's tabulated quadrupole moment Q (Stone, IAEA, INDC(NDS)-0833, 2021). A site's number counts its element's sites in the structure's order."], "caution": "Some of these results are doubtful; see the notes after them.", "structure": {"cell": {"a": 3.727, "b": 13.644, "c": 10.145}, "sites": [["La", "4c", 0, 0.0562, 0.25], ["La", "8f", 0, 0.3799, 0.0563], ["Ag", "4c", 0, 0.7481, 0.25], ["N", "4a", 0, 0, 0]], "relaxed_in": "r²SCAN+rVV10", "starting_structure": "a calculated one from the Alexandria database"}, "values": {"sites": {"La1": {"Vzz_1e21_V_per_m2": -21.5, "asymmetry": 0.69, "isotope": "139La", "quadrupole_coupling_size_MHz": 107, "highest_NQR_line_MHz": 21.8}, "La2": {"Vzz_1e21_V_per_m2": 15.6, "asymmetry": 0.5, "isotope": "139La", "quadrupole_coupling_size_MHz": 77.7, "highest_NQR_line_MHz": 16.2}, "Ag": {"Vzz_1e21_V_per_m2": 4.92, "asymmetry": 0.88}, "N": {"Vzz_1e21_V_per_m2": 0.63, "asymmetry": 0.62, "Vzz_axis": "towards a neighbouring La", "isotope": "14N", "quadrupole_coupling_size_MHz": 0.309, "highest_NQR_line_MHz": 0.28}}}, "ground_state": {"method": "r²SCAN+rVV10", "program": "dft", "energy_above_hull_meV_per_atom": 34, "magnetic_order": "none"}, "notes_on_the_results": {"notes": ["By Löwdin's projections, N's p orbital along the axis of Vzz holds 1.36 electrons, and the two across it 1.36 each on average. These counts move charge from anions to cations, so they compare only between sites with like neighbours, and to about 0.03 electron. In our tests an imbalance of under 0.2 electron followed the gradient poorly.", "At La1, La2 and Ag, a coarser mesh of k-points may change the gradient by up to a quarter, or by 0.04 × 10²¹ V/m² where it is small.", "Where the asymmetry is near 1, Vzz's sign and axis say little.", "The remaining notes are on the crystal's structure and ground state.", "The crystal lies 34 meV per atom above another structure of this formula, one built by analogy with a form of La₃ZnN, in space group Pnma."]}, "run_times": {"this_property": ["r²SCAN+rVV10 single point with electric field gradients, 2 runs (10 atoms): 20 s (800 k-points) and 24 s (1,440 k-points) on 16 vCPUs (AMD EPYC).", "r²SCAN+rVV10 single point (10 atoms, 432 k-points): 23 s on 16 vCPUs (AMD EPYC).", "Together these used 18 vCPU-minutes."]}}